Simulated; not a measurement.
{"formula": "AuSb2", "space_group": "P-3m1", "property": "orbital make-up of the electronic states", "method": {"name": "r²SCAN+rVV10, with Löwdin's projections of the states", "program": "our DFT code", "known_error": "In our tests on 61 crystals, our DFT code and VASP agreed within 0.05 eV on a centre and 1 point on a share nine times in ten, but another choice of orbitals often changes a share by 10 to 60% of itself, and typically moves a centre by 0.1 eV, or by 0.3 for an early metal's d and 0.7 for a metal's p."}, "notes": ["Our DFT code projects the states on free atoms' orbitals, made orthogonal by Löwdin's method, and our own script averages over energy, so counts and shares are approximate.", "A shell's centre is the mean energy of the middle 80% of its filled states, over all its element's atoms, and its marks are the means around their 10% and 90% points. Its count includes its share of the bonds, so a formally empty shell has one too.", "Energies are from the Fermi level, and states are counted down to −12 eV, or −17 for Sb 5s and Sb 5p. A shell may have gaps between its marks, so its centre is a mean and needn't be a level. Weight in a distant band can pull a mark far out, and the centre too.", "Densities of states are of both spins, and are converged to about 5%, except beside narrow peaks and in dips. Those at the Fermi level are averaged over about 0.1 eV, so beside a steep edge they take in its tail.", "The rest of the states lies in shells that aren't named, such as most elements' outer s, or in no orbital, as between the atoms. Most metals' empty p shells aren't projected on, so their neighbours' counts and shares take in part of that weight.", "These states are calculated without spin–orbit coupling, which would split Au 5d and Sb 5p."], "caution": "The crystal's structure or ground state is in some doubt; see the notes after the results.", "values": {"filled_shells": {"Au 5d": {"electrons_per_atom": 9.6, "centre_eV": -5.17, "lower_mark_eV": -6.3, "upper_mark_eV": -3.8}, "Sb 5s": {"electrons_per_atom": 1.8, "centre_eV": -9.16, "lower_mark_eV": -11.5, "upper_mark_eV": -3.2}, "Sb 5p": {"electrons_per_atom": 3.3, "centre_eV": -3.24, "lower_mark_eV": -7.3, "upper_mark_eV": -0.5}}, "states_at_the_fermi_level_per_eV_per_atom": 0.5, "mean_states_per_eV_per_atom_in_ranges_from_the_fermi_level": {"−1.5 to 0 eV": 0.51, "−0.3 to 0 eV": 0.54, "0 to 0.3 eV": 0.48, "0 to 1.5 eV": 0.43}, "shares_at_the_fermi_level_percent": {"Sb 5p": 77, "Au 5d": 8, "Sb 5s": 7, "the rest": 8}, "states_at_the_fermi_level_per_eV_per_atom_of_its_element": {"Au 5d": 0.12, "Sb 5s": 0.055, "Sb 5p": 0.58}}, "structure": {"cell": {"a": 4.116, "c": 5.006}, "sites": [["Au", "1a", 0, 0, 0], ["Sb", "2d", "1/3", "2/3", 0.2942]], "relaxed_in": "r²SCAN+rVV10", "starting_structure": "a calculated one from the Alexandria database"}, "ground_state": {"method": "r²SCAN+rVV10", "program": "our DFT code", "energy_above_hull_meV_per_atom": 33, "magnetic_order": "none"}, "notes_on_the_results": {"notes": ["Within 1.5 eV of the Fermi level the density of states, per eV and atom and averaged over about 0.1 eV, is highest (0.58) at +1.10 eV. Within 1.5 eV of the Fermi level it is lowest (0.27) at +0.70 eV.", "The remaining notes are on the crystal's structure and ground state.", "The crystal lies 33 meV per atom above another structure of this formula, a measured one (COD 9016730) in space group Pa-3."]}, "run_times": {"this_property": ["Our DFT code, r²SCAN+rVV10 single point with density of states (3 atoms, 700 k-points, 4,212-point k-mesh for the density of states): 39 s on 4 vCPUs (Intel Xeon)."]}}